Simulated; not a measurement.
{"molecule": "Ti(OiPr)", "what": "How isopropoxotitanium ionises, takes up an electron and breaks into ions, in the gas", "formula": "C3H7OTi", "ligands": {"OiPr": "isopropoxo"}, "about": "Each species is calculated as one molecule in vacuum, in its lowest form found. Molecules are chosen to fill series, and some have never been made.", "series": ["The ions of M(OiPr), in the gas", "The ions of TiX, in the gas", "The ions of TiClₙ(OiPr), in the gas", "The ions of Ti(OiPr)ₙ, in the gas", "Ions by the loss of OiPr from M(OiPr), in the gas", "Ions by the loss of X from TiX, in the gas", "Ions by the loss of OiPr from TiClₙ(OiPr), in the gas", "Ions by the loss of OiPr from Ti(OiPr)ₙ, in the gas"], "method": {"program": "PySCF 2.15.1, with density fitting. Our own code converges most of its orbitals, by direct minimisation, moves the atoms, and does some of its sums in a faster order.", "structures": "Relaxed in ωB97X-D3(BJ) and def2-TZVP (def2-SVP on C and H past 12 atoms), with core potentials beyond Kr, and with diffuse s and p functions for an anion. Differences of its forces gave the harmonic vibrations. Hirshfeld's charges and spins rest on spherical, spin-restricted Hartree–Fock atoms in their ground configurations, with fractional fillings.", "search": "A neutral's shapes, conformers and spins were searched with the learned potential OrbMol-v2, and then with DFT. Each ion was relaxed in its likely spins, first in def2-SVP, from the neutral's structure, from forms that the potential proposed and, with up to 8 atoms, from stretched and bent ones. It's the lowest form that any start reached, even if its bonds changed. Other isomers weren't searched for, and may lie lower.", "energies": "Differences of single points on those structures, with all electrons and scalar relativity (X2C), in x2c-TZVPPall with diffuse s, p and d functions (on H, x2c-TZVPall with a diffuse s). Each electronic state is the lowest found in ωB97X-D3(BJ), and the other methods start from it. Open shells are unrestricted, and so is a singlet where that was found to lower it. The main method is ωB97M-V, whose VV10 term is added after convergence, and B2GP-PLYP is a double hybrid. Each species has the spin that is lowest in ωB97M-V, unless all three other functionals put another lower. PBE0, and r²SCAN more so, tend to spread a hole or an extra electron too widely, which makes such ions too stable. An anion counts only if it holds its electron, in ωB97M-V and at its own structure, since the energy of one that doesn't depends on the basis.", "CCSD(T)": "On BHandHLYP's determinant of the same state, in x2c-QZVPPall with diffuse s to f functions (on H, x2c-TZVPPall with diffuse s and p). The empty orbitals are cut to the natural ones with fillings over about 10⁻⁴, and MP2 adds the rest. The valence is correlated, with the outer core of groups 1 to 12 and the filled d shell of groups 13 and 14. It isn't extrapolated to a complete basis.", "shared_terms": "Every method's value includes the same spin–orbit shift, from two-component X2C with Boettger's screening, in a split-valence basis, with 30% exact and 70% non-collinear Slater exchange, whose spin part is scaled where a transition metal's spin would otherwise change. In tests that scaling itself lowered a state by up to 0.14 eV (2% of an ionisation energy), and which states had it isn't recorded. The shift can also miss much of a degenerate level's lowering, which matters most in small radicals of heavy metals. Adiabatic values and thresholds are for 0 K, with the same unscaled zero-point energies. Vertical ones have none. An affinity is positive where the anion lies below the neutral.", "neutrals_whose_search_was_refined_in_PBE0-D3(BJ)_in_dft": ["OiPr"]}, "checks_against_measurements": ["On 24 measured vertical ionisation energies of transition metals' compounds (d⁰ and d¹⁰ halides and oxides, metallocenes and two carbonyls), ωB97M-V is off by a mean of 0.22 eV (2.3%), which passes the limit of 5% that was set beforehand, as do its trends. It had no case like this one, so this counts as unchecked.", "On 23 measured adiabatic ionisation energies of transition metals' compounds (small oxides, carbonyls, Cp compounds and three monofluorides), ωB97M-V is off by a mean of 0.22 eV (2.9%), which passes the limit of 5% that was set beforehand, as do its trends. It had no case like this one, so this counts as unchecked.", "On 36 measured adiabatic electron affinities of transition metals' compounds (mostly oxides and carbonyls, with only two halides), ωB97M-V is off by a mean of 0.20 eV (9.8%), which passes the limit of 12% that was set beforehand, as do its trends. It had no case like this one, so this counts as unchecked.", "On 14 measured vertical detachment energies (two thirds of them of metal halides' closed-shell anions), ωB97M-V is off by a mean of 0.13 eV (2.7%), but that is too few to judge. It gave no value for 1 more. Its mean signed error is -2.0%, and its largest is 0.22 eV. Its differences between related molecules are 17% off, and 5 of the 5 that are clearly not zero have the right sign. The other methods' mean errors are PBE0-D3(BJ) 11.1% on 14, r²SCAN-D4 15.0% on 14, B2GP-PLYP-D3(BJ) 5.4% on 14, CCSD(T) 1.2% on 14.", "On 16 measured thresholds of dissociative ionisation (of halomethanes, three hydrides and three carbonyls), ωB97M-V is off by a mean of 0.25 eV (2.1%), which passes the limit of 3% that was set beforehand, as do its trends. It had no case like this one, so this counts as unchecked.", "Vertical affinities and the other thresholds have no check of their own."], "check_of_the_search": "120 of these molecules, of up to 25 atoms, were drawn at random and calculated again from other starts, with twice the search. Of 63 main-group ones, 59 kept their ionisation energies and adiabatic affinity within 0.05 eV (about 0.5% of an ionisation energy), and in 1 a value changed by over 0.2 eV or only one search found the ion. Of 57 with a transition metal, 54 kept their ionisation energies and adiabatic affinity within 0.05 eV (about 0.5% of an ionisation energy), and in none a value changed by over 0.2 eV or only one search found the ion.", "check_in_a_second_code": "Psi4 1.11 repeated ωB97M-V's single points for 56 small molecules drawn at random, from its own first guess and with no search for the electronic state. Of 99 adiabatic ionisation energies and affinities, 88 agree within 0.02 eV (about 0.2% of an ionisation energy, or 1% of an affinity), and 9 differ by over 0.1 eV. In 8 of those Psi4's total energies are the higher, as they would be if it stopped in a higher state. The median difference is 0.3 meV. ", "doubts": ["Some of these results are doubtful; see the notes after them."], "ionisation": {"vertical_ionisation_energy": {"eV": {"ωB97M-V": 6.14, "PBE0-D3(BJ)": 6.22, "r²SCAN-D4": 6.14, "B2GP-PLYP-D3(BJ)": 6.19, "CCSD(T)": 6.17}, "agreement": "They agree on its sign, and span 0.08 eV (1% of ωB97M-V's).", "of_which_eV": {"spin–orbit": 0.0}}, "adiabatic_ionisation_energy": {"eV": {"ωB97M-V": 5.92, "PBE0-D3(BJ)": 5.96, "r²SCAN-D4": 5.89, "B2GP-PLYP-D3(BJ)": 5.83, "CCSD(T)": 5.86}, "agreement": "They agree on its sign, and span 0.13 eV (2% of ωB97M-V's).", "of_which_eV": {"zero-point": 0.02, "spin–orbit": 0.0}}, "the_ion's_relaxation_from_the_neutral's_structure_in_ωB97M-V_eV": -0.24, "the_orbital_that_is_emptied_in_ωB97M-V": {"percent_on": {"Ti 3d": 60, "Ti 4s": 29, "beyond the free atoms' filled and partly filled shells": 8}, "rms_radius_Å": 1.5, "without_that_electron_it_is_a": "triplet"}}, "attachment": {"vertical_electron_affinity": {"eV": {"ωB97M-V": 0.73, "PBE0-D3(BJ)": 0.57, "r²SCAN-D4": 0.54, "B2GP-PLYP-D3(BJ)": 0.64, "CCSD(T)": 0.85}, "agreement": "They agree on its sign, and span 0.31 eV (42% of ωB97M-V's).", "of_which_eV": {"spin–orbit": 0.0}}, "adiabatic_electron_affinity": {"eV": {"ωB97M-V": 0.8, "PBE0-D3(BJ)": 0.62, "r²SCAN-D4": 0.57, "B2GP-PLYP-D3(BJ)": 0.72, "CCSD(T)": 0.91}, "agreement": "They agree on its sign, and span 0.34 eV (43% of ωB97M-V's).", "of_which_eV": {"zero-point": 0.02, "spin–orbit": 0.0}}, "anion's_vertical_detachment_energy": {"eV": {"ωB97M-V": 0.84, "PBE0-D3(BJ)": 0.67, "r²SCAN-D4": 0.62, "B2GP-PLYP-D3(BJ)": 0.75, "CCSD(T)": 0.95}, "agreement": "They agree on its sign, and span 0.33 eV (39% of ωB97M-V's).", "of_which_eV": {"spin–orbit": 0.0}}, "the_ion's_relaxation_from_the_neutral's_structure_in_ωB97M-V_eV": -0.05, "the_extra_electron's_orbital_in_the_relaxed_anion_in_ωB97M-V": {"percent_on": {"Ti 4s": 78, "beyond the free atoms' filled and partly filled shells": 17}, "rms_radius_Å": 2.7, "without_that_electron_it_is_a": "quartet"}}, "breaking": {"a_threshold_is": "The least energy that an electron has to bring, for two parts at rest in their lowest forms. An ion can appear later than that, since no barrier or rate of breaking is calculated, and attachment happens only at the molecule's resonances, which aren't calculated either. A negative threshold means that the step gives out energy. To break a bond into neutrals or an ion pair, an electron usually has to excite the molecule first, which can take several eV more than the energy given. Only the breaks that are listed were calculated, and another, such as one within a ligand or the loss of H2 or HX, may need less.", "breaks": [{"parts": [{"species": "Ti", "name": "titanium atom", "spins": {"Ti": "triplet", "Ti⁺": "quartet", "Ti⁻": "quartet"}, "in_ωB97M-V_eV": {"adiabatic ionisation energy": 6.6, "adiabatic electron affinity": 0.06}}, {"species": "OiPr", "name": "isopropoxyl radical", "spins": {"OiPr": "doublet", "OiPr⁺": "singlet", "OiPr⁻": "singlet"}, "in_ωB97M-V_eV": {"adiabatic ionisation energy, to OiPr⁺ (rearranged)": 5.56, "adiabatic electron affinity": 1.72}, "notes": ["OiPr⁺ has 1 stretched or broken C–H bond (1.89 Å) and 1 new O–H contact at a bonding distance (0.98 Å).", "In the search's def2-SVP, the lowest form with the neutral's bonds is a triplet 4.2 eV higher, which may not be a minimum."]}], "thresholds": [{"bond dissociation energy at 0 K": "Ti(OiPr) → Ti + OiPr", "eV": {"ωB97M-V": 3.87, "PBE0-D3(BJ)": 4.2, "r²SCAN-D4": 4.62, "B2GP-PLYP-D3(BJ)": 3.94, "CCSD(T)": 4.0}, "agreement": "They agree on its sign, and span 0.75 eV (19% of ωB97M-V's).", "of_which_eV": {"zero-point": -0.08, "spin–orbit": 0.0}}, {"dissociative ionisation": "e⁻ + Ti(OiPr) → Ti⁺ + OiPr + 2 e⁻", "eV": {"ωB97M-V": 10.47, "PBE0-D3(BJ)": 10.62, "r²SCAN-D4": 10.74, "B2GP-PLYP-D3(BJ)": 10.76, "CCSD(T)": 11.09}, "agreement": "They agree on its sign, and span 0.62 eV (6% of ωB97M-V's).", "of_which_eV": {"zero-point": -0.08, "spin–orbit": 0.0}, "dissociation_energy_of_Ti(OiPr)⁺_into_these_in_ωB97M-V_eV": 4.56}, {"dissociative ionisation": "e⁻ + Ti(OiPr) → Ti + OiPr⁺ (rearranged) + 2 e⁻", "eV": {"ωB97M-V": 9.43, "PBE0-D3(BJ)": 9.86, "r²SCAN-D4": 10.31, "B2GP-PLYP-D3(BJ)": 9.53, "CCSD(T)": 9.67}, "agreement": "They agree on its sign, and span 0.88 eV (9% of ωB97M-V's).", "of_which_eV": {"zero-point": -0.02, "spin–orbit": 0.0}, "dissociation_energy_of_Ti(OiPr)⁺_into_these_in_ωB97M-V_eV": 3.52}, {"dissociative attachment": "e⁻ + Ti(OiPr) → Ti⁻ + OiPr", "eV": {"ωB97M-V": 3.82, "PBE0-D3(BJ)": 3.82, "r²SCAN-D4": 3.79, "B2GP-PLYP-D3(BJ)": 4.05, "CCSD(T)": 4.1}, "agreement": "They agree on its sign, and span 0.31 eV (8% of ωB97M-V's).", "of_which_eV": {"zero-point": -0.08, "spin–orbit": 0.0}, "dissociation_energy_of_Ti(OiPr)⁻_into_these_in_ωB97M-V_eV": 4.61}, {"dissociative attachment": "e⁻ + Ti(OiPr) → Ti + OiPr⁻", "eV": {"ωB97M-V": 2.15, "PBE0-D3(BJ)": 2.58, "r²SCAN-D4": 2.95, "B2GP-PLYP-D3(BJ)": 2.16, "CCSD(T)": 2.18}, "agreement": "They agree on its sign, and span 0.80 eV (37% of ωB97M-V's).", "of_which_eV": {"zero-point": -0.13, "spin–orbit": 0.0}, "dissociation_energy_of_Ti(OiPr)⁻_into_these_in_ωB97M-V_eV": 2.95}, {"ion pair": "e⁻ + Ti(OiPr) → Ti⁺ + OiPr⁻ + e⁻", "eV": {"ωB97M-V": 8.75, "PBE0-D3(BJ)": 8.99, "r²SCAN-D4": 9.07, "B2GP-PLYP-D3(BJ)": 8.98, "CCSD(T)": 9.26}, "agreement": "They agree on its sign, and span 0.51 eV (6% of ωB97M-V's).", "of_which_eV": {"zero-point": -0.13, "spin–orbit": 0.0}}]}], "notes": ["In ωB97M-V the lowest dissociative ionisation here is e⁻ + Ti(OiPr) → Ti + OiPr⁺ (rearranged) + 2 e⁻, at 9.43 eV. It's the lowest in the other methods too.", "Of the thresholds given, the lowest whose ion keeps its own bonds is e⁻ + Ti(OiPr) → Ti⁺ + OiPr + 2 e⁻, at 10.47 eV.", "In ωB97M-V the lowest dissociative attachment here is e⁻ + Ti(OiPr) → Ti + OiPr⁻, at 2.15 eV. It's the lowest in the other methods too."]}, "structures": [{"species": "Ti(OiPr)", "spin": "quartet", "⟨S²⟩_in_ωB97M-V": 3.75, "spins_relaxed": ["doublet", "quartet"], "electronic_energies_of_other_low_spins_over_this_one_eV": {"doublet": {"ωB97M-V": -0.08, "PBE0-D3(BJ)": 0.18, "r²SCAN-D4": 0.19, "B2GP-PLYP-D3(BJ)": 0.0, "note": "This is a mixture of spins (⟨S²⟩ is 0.91 in ωB97M-V), so the pure doublet's gap may differ much."}}, "starts_relaxed": {"by the learned potential": 50, "by DFT": 2}, "in_ωB97X-D3(BJ)": {"parts": [{"part": "Ti", "count": 1, "Hirshfeld_charge_e": 0.26, "Hirshfeld_spin": 2.95}, {"part": "OiPr", "count": 1, "distances_Å": {"Ti–O": 1.827}, "Hirshfeld_charge_e": -0.26, "Hirshfeld_spin": 0.05}], "zero_point_energy_eV": 2.664, "atoms_Å": "Ti 0.000 0.000 0.000; C 0.188 2.824 -2.603; C -0.455 2.897 -1.222; C 0.310 3.832 -0.292; O -0.536 1.617 -0.659; H 1.218 2.464 -2.518; H -0.368 2.135 -3.243; H 0.204 3.808 -3.081; H -1.480 3.280 -1.335; H -0.159 3.852 0.694; H 0.331 4.851 -0.689; H 1.342 3.484 -0.178"}}, {"species": "Ti(OiPr)⁺", "spin": "triplet", "⟨S²⟩_in_ωB97M-V": 2.01, "spins_relaxed": ["singlet", "triplet", "quintet"], "electronic_energies_of_other_low_spins_over_this_one_eV": {"singlet": {"ωB97M-V": 0.36, "PBE0-D3(BJ)": 0.43, "r²SCAN-D4": 0.46, "B2GP-PLYP-D3(BJ)": 0.46, "note": "This is a mixture of spins (⟨S²⟩ is 0.97 in ωB97M-V), so the pure singlet's gap may differ much. It's probably about twice as large."}}, "starts_relaxed": {"by the learned potential": 32, "by DFT": 5}, "in_ωB97X-D3(BJ)": {"parts": [{"part": "Ti", "count": 1, "Hirshfeld_charge_e": 0.98, "Hirshfeld_spin": 2.0}, {"part": "OiPr", "count": 1, "distances_Å": {"Ti–O": 1.712}, "Hirshfeld_charge_e": 0.02, "Hirshfeld_spin": 0.0}], "zero_point_energy_eV": 2.682, "atoms_Å": "Ti 0.000 0.000 0.000; C 0.440 2.862 -2.608; C -0.161 2.916 -1.218; C 0.566 3.850 -0.271; O -0.123 1.577 -0.654; H 1.494 2.578 -2.561; H -0.097 2.153 -3.242; H 0.373 3.848 -3.071; H -1.223 3.170 -1.268; H 0.118 3.829 0.724; H 0.504 4.872 -0.650; H 1.622 3.577 -0.197"}}, {"species": "Ti(OiPr)⁻", "spin": "triplet", "⟨S²⟩_in_ωB97M-V": 2.02, "spins_relaxed": ["singlet", "triplet", "quintet"], "electronic_energies_of_other_low_spins_over_this_one_eV": {"singlet": {"ωB97M-V": 0.4, "PBE0-D3(BJ)": 0.38, "r²SCAN-D4": 0.38, "B2GP-PLYP-D3(BJ)": 0.44, "note": "This is a mixture of spins (⟨S²⟩ is 1.02 in ωB97M-V), so the pure singlet's gap may differ much. It's probably about twice as large."}}, "starts_relaxed": {"by the learned potential": 42, "by DFT": 7}, "in_ωB97X-D3(BJ)": {"parts": [{"part": "Ti", "count": 1, "Hirshfeld_charge_e": -0.55, "Hirshfeld_spin": 1.96}, {"part": "OiPr", "count": 1, "distances_Å": {"Ti–O": 1.903}, "Hirshfeld_charge_e": -0.45, "Hirshfeld_spin": 0.04}], "zero_point_energy_eV": 2.643, "atoms_Å": "Ti 0.000 0.000 0.000; C 0.015 2.785 -2.614; C -0.643 2.857 -1.233; C 0.145 3.784 -0.305; O -0.781 1.596 -0.681; H 1.028 2.383 -2.518; H -0.555 2.115 -3.262; H 0.068 3.775 -3.084; H -1.648 3.299 -1.368; H -0.331 3.818 0.678; H 0.201 4.803 -0.709; H 1.161 3.399 -0.174"}}], "notes_on_the_results": {"doubts": ["ωB97M-V is 0.61 eV from CCSD(T) for e⁻ + Ti(OiPr) → Ti⁺ + OiPr + 2 e⁻ (and over 0.35 eV for 1 more threshold), so the main value is unsure.", "The methods disagree on the spin of Ti(OiPr): the doublet is lower in ωB97M-V, by up to 0.08 eV. The relaxed Ti(OiPr) is taken as the quartet in every method.", "The methods disagree on the spin of Ti: the quintet is lower in r²SCAN-D4, by up to 0.37 eV. The relaxed Ti is taken as the triplet in every method."]}, "run_times": ["search over shapes, conformers and spins, with the learned potential OrbMol-v2 (12 atoms): 40 s on 4 vCPUs (AMD EPYC).", "ωB97X-D3(BJ) relaxations of a neutral species, with its vibrations, and its single points in four functionals and with spin–orbit coupling, and its ions at that structure, its Hartree–Fock orbitals and its dipole in small fields, in PySCF, 3 runs (1 to 12 atoms): 88 to 2,808 s each on 4 vCPUs (AMD EPYC, Intel Xeon).", "CCSD(T) in a quadruple-zeta basis, in PySCF, 6 runs (12 atoms): 907 to 2,546 s each on 16 vCPUs (AMD EPYC, Intel Xeon).", "search over the ions' shapes, conformers and spins, with the learned potential OrbMol-v2, 2 runs (11 to 12 atoms): 62 to 86 s each on 4 vCPUs (AMD EPYC).", "ωB97X-D3(BJ) relaxations of a cation, with its vibrations, and its single points in four functionals and with spin–orbit coupling, in PySCF, 3 runs (1 to 12 atoms): 30 to 2,104 s each on 4 vCPUs (AMD EPYC).", "ωB97X-D3(BJ) relaxations of an anion, with its vibrations, and its single points in four functionals and with spin–orbit coupling, in PySCF, 3 runs (1 to 12 atoms): 57 to 3,468 s each on 4 vCPUs (AMD EPYC).", "CCSD(T) in a quadruple-zeta basis, in PySCF, 3 runs (1 atoms): 13 to 30 s each on 4 vCPUs (AMD EPYC).", "CCSD(T) in a quadruple-zeta basis, in PySCF, 3 runs (11 atoms): 56 to 615 s each on 8 vCPUs (AMD EPYC)."]}